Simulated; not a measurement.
{"formula": "V2Rh5Ga", "space_group": "Pbam", "property": "orbital make-up of the electronic states", "method": {"name": "r²SCAN, with Löwdin's projections of the states", "program": "our DFT code", "known_error": "In our tests on 61 crystals, our DFT code and VASP agreed within 0.05 eV on a centre and 1 point on a share nine times in ten, but another choice of orbitals often changes a share by 10 to 60% of itself, and typically moves a centre by 0.1 eV, or by 0.3 for an early metal's d and 0.7 for a metal's p."}, "notes": ["Our DFT code projects the states on free atoms' orbitals, made orthogonal by Löwdin's method, and our own script averages over energy, so counts and shares are approximate.", "A shell's centre is the mean energy of the middle 80% of its filled states, over all its element's atoms, and its marks are the means around their 10% and 90% points. Its count includes its share of the bonds, so a formally empty shell has one too.", "Energies are from the Fermi level, and states are counted down to −12 eV, or −17 for V 3d, Ga 4s and Ga 4p. A shell may have gaps between its marks, so its centre is a mean and needn't be a level. Weight in a distant band can pull a mark far out, and the centre too.", "Densities of states are of both spins, and are converged to about 5%, except beside narrow peaks and in dips. Those at the Fermi level are averaged over about 0.1 eV, so beside a steep edge they take in its tail.", "The rest of the states lies in shells that aren't named, such as most elements' outer s, or in no orbital, as between the atoms. Most metals' empty p shells aren't projected on, so their neighbours' counts and shares take in part of that weight.", "The remaining notes are on the crystal's structure and ground state.", "r²SCAN can give a metal moments that are too large, or that the real one lacks, and can choose the wrong order."], "caution": "The crystal's structure or ground state is in some doubt; see the notes after the results.", "structure": {"cell": {"a": 5.325, "b": 10.498, "c": 3.879}, "sites": [["V", "4g", 0.1881, 0.1392, 0], ["Rh", "2b", 0, 0, 0.5], ["Rh", "4g", 0.2064, 0.3854, 0], ["Rh", "4h", 0.0563, 0.7461, 0.5], ["Ga", "2d", 0, 0.5, 0.5]], "relaxed_in": "r²SCAN", "starting_structure": "a calculated one from the Alexandria database"}, "values": {"filled_shells": {"V 3d": {"electrons_per_atom": 3.7, "centre_eV": -2.64, "lower_mark_eV": -5.1, "upper_mark_eV": -0.5}, "Rh 4d": {"electrons_per_atom": 8.3, "centre_eV": -3.2, "lower_mark_eV": -5.3, "upper_mark_eV": -1.1}, "Ga 4s": {"electrons_per_atom": 1.1, "centre_eV": -7.78, "lower_mark_eV": -9.0, "upper_mark_eV": -3.2}, "Ga 4p": {"electrons_per_atom": 2.4, "centre_eV": -3.92, "lower_mark_eV": -6.1, "upper_mark_eV": -1.2}}, "states_at_the_fermi_level_per_eV_per_atom": 0.8, "mean_states_per_eV_per_atom_in_ranges_from_the_fermi_level": {"−1.5 to 0 eV": 0.83, "−0.3 to 0 eV": 0.66, "0 to 0.3 eV": 0.94, "0 to 1.5 eV": 1.26}, "shares_at_the_fermi_level_percent": {"V 3d": 50, "Rh 4d": 45, "Ga 4p": 2, "the rest": 3}, "states_at_the_fermi_level_per_eV_per_atom_of_its_element": {"V 3d": 1.6, "Rh 4d": 0.58, "Ga 4s": 0.02, "Ga 4p": 0.1}}, "ground_state": {"method": "r²SCAN", "program": "our DFT code", "energy_above_hull_meV_per_atom": 17, "magnetic_order": "antiferromagnetic", "kind_of_order_is_decided_in_this_method": false}, "notes_on_the_results": {"notes": ["Within 1.5 eV of the Fermi level the density of states, per eV and atom and averaged over about 0.1 eV, is highest (1.74) at +0.80 eV. Within 1.5 eV of the Fermi level it is lowest (0.49) at −0.60 eV.", "The remaining notes are on the crystal's structure and ground state.", "The magnetic order is undecided, since the lowest states are too close to rank with confidence."]}, "run_times": {"this_property": ["Our DFT code, r²SCAN single point with density of states (32 atoms, 140 k-points, 819-point k-mesh for the density of states, spin-polarised): 9.2 min on 16 vCPUs (AMD EPYC)."]}}